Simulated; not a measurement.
{"formula": "CuFeS2", "space_group": "I-42d", "property": "the optical frequencies, with the atoms that move in each", "method": {"name": "lattice dynamics at Γ, starting from the crystal as relaxed in optB86b-vdW", "program": "VASP 6.6.1", "run_in": "optB86b-vdW", "as_run": ["VASP calculated the vibrations at Γ from displacements in optB86b-vdW, for the relaxed crystal, in its magnetic order."], "in_general": "The harmonic frequencies at the zone centre of the primitive cell are calculated in the ground state's own method and magnetic order, for a metal or an insulator. They leave out the longitudinal shift, anharmonicity and the rest of the zone, so they can't show that a crystal is stable. Against 15 or more crystals' measurements, r²SCAN's and HSE06's highest frequency was typically 2 or 3% off, more if soft. Our DFT code gives the force constants, or VASP the forces on displaced atoms, from which our own scripts take them. The scripts impose the crystal's symmetry and the acoustic sum rule, and find the modes.", "caveats": ["The ground state's runs didn't search the filling of the open d or f shell, so a state of lower energy, perhaps with a gap, may have been missed."]}, "notes": ["VASP calculated the vibrations at Γ from displacements in optB86b-vdW, for the relaxed crystal, in its magnetic order."], "structure": {"cell": {"a": 5.223, "c": 10.296}, "sites": [["Cu", "4a", 0, 0, 0], ["Fe", "4b", 0, 0, 0.5], ["S", "8d", 0.2601, 0.25, 0.125]], "relaxed_in": "optB86b-vdW", "starting_structure": "a measured one from the Crystallography Open Database"}, "values": {"lowest_optical_vibration_at_Γ_in_cm⁻¹": 74, "highest_vibration_at_Γ_without_the_longitudinal_shift_in_cm⁻¹": 371}, "notes_on_the_results": {"notes": ["Optical vibrations at Γ in cm⁻¹, each with the element that has the largest share of its kinetic energy: 74 (×2, 71% Cu), 79 (55% Cu), 81 (43% Cu), 95 (×2, 53% Fe), 184 (×2, 50% Cu), 191 (46% Fe), 266 (74% S), 271 (×2, 75% S), 285 (100% S), 290 (100% S), 316 (×2, 62% S), 327 (100% S), 334 (69% S), 357 (×2, 67% S), 371 (70% S).", "Each element's frequency in cm⁻¹, if one of its atoms moved in every primitive cell, all in step, with the other atoms held, as a root mean square over sites and directions: Cu 143, Fe 221 and S 277. The root mean square of all the frequencies at Γ, with the three acoustic ones as zero, is 236 cm⁻¹."]}, "run_times": {"this_calculation": ["VASP, optB86b-vdW forces in one displaced cell for Γ phonons, 12 runs (8 atoms, 600 k-points, spin-polarised): 7.1 to 21 min each on 16 vCPUs, summing to 2.6 h."]}}